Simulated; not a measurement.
{"formula": "Ca2Pt3InSi4", "space_group": "P-4m2", "property": "plasma frequency and Fermi velocity", "method": {"name": "r²SCAN", "program": "The DFT code and BoltzTraP2 26.3.1", "known_error": "In our tests on 28 metals, its plasma frequencies missed the measured ones by 13% in the median and were mostly too high, most of all in the magnets Fe and FeSn, at 1.7 and 2.6 times the measured."}, "notes": ["BoltzTraP2 interpolated the bands from 720 irreducible k-points. The sums over the Fermi surface are at 300 K, without spin–orbit coupling. The plasma frequency is Drude's, unscreened. All electrons are taken to have one mean free path λ, which isn't calculated. Correlations that make electrons heavier are left out."], "values": {"plasma_frequency_eV": 5.23, "rms_fermi_velocity_1e5_m_per_s": 7.56, "resistivity_times_mean_free_path_1e-16_ohm_m2": 14.0, "lowest_plasma_frequency_eV": 4.18, "highest_plasma_frequency_eV": 5.68, "resistivity_times_mean_free_path_along_best_axis_1e-16_ohm_m2": 12.3, "resistivity_times_mean_free_path_along_worst_axis_1e-16_ohm_m2": 19.3}, "structure": {"cell": {"a": 4.196, "c": 10.372}, "sites": [["Ca", "2g", 0, 0.5, 0.2596], ["Pt", "1a", 0, 0, 0], ["Pt", "2g", 0, 0.5, 0.6183], ["In", "1b", 0.5, 0.5, 0], ["Si", "1c", 0.5, 0.5, 0.5], ["Si", "1d", 0, 0, 0.5], ["Si", "2g", 0, 0.5, 0.847]], "relaxed_in": "r²SCAN", "starting_structure": "a calculated one from the Alexandria database"}, "ground_state": {"method": "r²SCAN", "program": "dft", "energy_above_hull_meV_per_atom": 44, "magnetic_order": "none"}, "notes_on_the_results": {"notes": ["The plasma frequency is 5.68 eV in the ab plane and 4.18 along c, with a root mean square of 5.23. On their own k-mesh, these sums have 0.33 states per eV and atom at the Fermi level.", "The resistivity times λ is 12.3 × 10⁻¹⁶ Ω m² in the ab plane and 19.3 along c, with a harmonic mean of 14.0."]}, "run_times": {"this_property": ["r²SCAN single point with band energies (10 atoms, 256 k-points, bands at 50 k-points): 26 s on 4 vCPUs (Intel Xeon).", "r²SCAN single point with band energies, 6 runs (10 atoms, 256 k-points): from 10 s (bands at 320 k-points) to 27 s (bands at 126 k-points) on 16 vCPUs, summing to 96 s.", "BoltzTraP2, band interpolation and Boltzmann transport, 4 runs (10 atoms, 6 bands): from 7 s (50 irreducible k-points) to 15 s (720 irreducible k-points) on 4 vCPUs (AMD EPYC), summing to 41 s.", "Together these used 30 vCPU-minutes."]}}